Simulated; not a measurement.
{"formula": "SbAsTeSe2", "space_group": "R3m", "property": "point defect", "of": {"defect": "Sn on As's site"}, "method": {"name": "DD-RSH-CAM supercell at one k-point, with the atoms held where r²SCAN+rVV10 left them after a search in PBEsol, and corrected for its size", "program": "VASP 6.6.1, with our DFT code for the band gap and the permittivities, and pydefect 0.10.1 for the correction", "known_error": "Seventeen donors' levels were 0.19 eV from measured ones on average, but the six deeper than 0.1 eV were 0.4 off and the worst 1.7."}, "notes": ["Only the nearest neighbours are listed, so longer bonds may be left out.", "The remaining notes are on the crystal's structure and ground state.", "The ground state's two gaps alone don't show whether spin–orbit coupling has inverted the bands.", "Without spin–orbit coupling, a narrow gap in r²SCAN+rVV10 of a compound of Sb, Te, Hg or Tl can be too wide as well as too narrow.", "With spin–orbit coupling a gap in r²SCAN+rVV10 is usually too narrow, unless the bands are inverted, so it needn't be nearer the real one than the gap without."], "caution": "Some of these results are doubtful; see the notes after them.", "structure": {"cell": {"a": 3.994, "c": 29.117}, "sites": [["Sb", "3a", 0, 0, 0], ["As", "3a", 0, 0, 0.2115], ["Te", "3a", 0, 0, 0.8235], ["Se", "3a", 0, 0, 0.3875], ["Se", "3a", 0, 0, 0.6035]], "relaxed_in": "r²SCAN+rVV10", "starting_structure": "a calculated one, made by putting other elements into a structure from the Materials Project or the Crystallography Open Database and relaxing it with the learned potential PET-OMat"}, "values": {"host_band_gap_eV": 0.33, "stable_charges": [1, -1], "further_charges_may_be_stable": true, "transition_levels": [{"charges": "+1/-1", "above_valence_band_eV": 0.16, "below_conduction_band_eV": 0.18}]}, "ground_state": {"method": "r²SCAN+rVV10", "program": "our DFT code", "energy_above_hull_meV_per_atom": 6, "magnetic_order": "none"}, "notes_on_the_results": {"notes": ["Those differ slightly, which adds to the error of any difference between the runs, and can by itself fail a check.", "Charges from +1 to −1 were calculated, in a supercell of 50 atoms whose images lie 10.6 Å apart. There, at one mean-value k-point, away from Γ, VASP relaxed eight defect structures with PBEsol, and then, with r²SCAN+rVV10, the best at each charge that the defect held. A relaxation stops, often at its first step in the second functional, once it is predicted to gain under 4 meV more in the first or 8 meV in the second, and that gain is counted. One that runs out of steps may have up to 50 meV left. The size correction (after Kumagai and Oba) uses a static permittivity of 20 to over 200 by axis, from our DFT code's perturbation theory with r²SCAN. That functional gives this crystal a direct gap of only 0.30 eV, so the permittivity is a rough one, from a coarse k-mesh that avoids the points of high symmetry.", "VASP then ran DD-RSH-CAM on three of the defect's structures and on the perfect cell, with the atoms held. Those are the states that were stable in r²SCAN or might become so, and the hybrid hasn't tested any other charge. The valence-band top is the perfect cell's highest level, moved by r²SCAN's step from its k-point to the true top, and the gap of 0.3 eV is DD-RSH-CAM's by our DFT code. These values leave out spin–orbit coupling, which narrows the ground state's gap by 0.13 eV. DD-RSH-CAM's share of exact exchange falls from 100% at short range to 3% at long range, which is the inverse of the crystal's electronic permittivity, and is half way between at 0.4 Å.", "As the Fermi level rises through the gap, the defect's charge goes from +1 to −1. (+1/−1) lies 0.16 eV above the valence-band top and 0.18 eV below the conduction-band bottom. It takes more than one electron at once, but there the charge 0 lies 0.04 eV higher, so near that a negative U isn't shown.", "Counting from the valence-band top, the study from r²SCAN+rVV10's energies, in HSE06's gap of 0.5 eV, has (+1/−1) at 0.21 eV. That puts (+1/−1) 0.28 eV below HSE06's conduction-band bottom. Not all of that study's levels are settled.", "At a charge of −1, it has 3 Se at 2.94 Å and 3 Te at 3.00 Å, where As had 3 Te at 2.80 Å and 3 Se at 2.87 Å. At a charge of +1, it has 3 Se at 2.83 Å and 3 Te at 2.94 Å, where As had 3 Te at 2.80 Å and 3 Se at 2.87 Å."]}, "run_times": {"this_property": ["Our DFT code, r²SCAN DFPT permittivity and Born charges with their ground state (5 atoms, 392 k-points, further k-points of its own for the field's response): 62 s on 16 vCPUs (AMD EPYC).", "Our DFT code, RPA@r²SCAN dielectric matrix at one q-point with its ground state (5 atoms, 4 k-points, 1,204 empty bands, 150 eV screening cutoff): 9 s on 16 vCPUs (Intel Xeon).", "Our DFT code, DD-RSH-CAM single point (5 atoms, 121 k-points): 44 s on 16 vCPUs (Intel Xeon).", "Our DFT code, DD-RSH-CAM's screened stand-in single point with band energies, 3 runs (5 atoms, 121 k-points): from 46 s (bands at 3 k-points) to 2.4 min (bands at 7 k-points) on 16 vCPUs, summing to 4.2 min.", "Our DFT code, r²SCAN single point, 2 runs (5 atoms): 6 s (100 k-points) and 8 s (392 k-points) on 4 vCPUs (AMD EPYC).", "Our DFT code, r²SCAN single point with band energies, 3 runs (5 atoms, 200 k-points): from 6 s (bands at 3 k-points) to 18 s (bands at 104 k-points) on 4 vCPUs (AMD EPYC), summing to 32 s.", "Our DFT code, HSE06 single point with band energies (5 atoms, 121 k-points, bands at 6 k-points): 71 s on 16 vCPUs (Intel Xeon).", "Our DFT code, r²SCAN single point with band energies (5 atoms, 169 k-points, bands at 4 k-points): 5 s on 4 vCPUs (AMD EPYC 9R45).", "Our DFT code, r²SCAN DFPT permittivity and Born charges with their ground state (5 atoms, 100 k-points): 3.9 min on 4 vCPUs (AMD EPYC 9R45).", "Our DFT code, r²SCAN DFPT Γ-point phonons with their ground state (5 atoms, 100 k-points): 17 min on 4 vCPUs (Intel Xeon Platinum 8375C).", "pydefect, finite-size charge corrections, 10 runs: 2 to 4 s each on 4 vCPUs (AMD EPYC), summing to 29 s.", "Its runs, timed or not, include those on the perfect crystal, and the semilocal search for the defect's structures."]}}